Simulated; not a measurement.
{"formula": "CaSi2O5", "space_group": "C2/c", "property": "relaxed structure and ground state", "method": {"name": "vdW-DF-cx", "program": "VASP 6.6.1", "in_general": "The crystal is relaxed with density functional theory in VASP, a plane-wave PAW code, using vdW-DF-cx, a nonlocal van der Waals functional, with spin. DFT starts from a learned potential's guess (PET-MAD or PET-OMat) where that lies near the starting structure, and from the starting structure too where the guess goes far. A few collinear magnetic orders are tried wherever a moment survives, and the relaxation keeps the starting symmetry unless such an order lowers it. All this is at 0 K, for perfectly ordered crystals, without zero-point energy, spin–orbit coupling or a Hubbard U. VASP gives the energies, forces and stresses, and our own optimiser moves the atoms and the cell, with the stress corrected for the finite cutoff."}, "structure": {"cell": {"a": 6.349, "b": 8.419, "c": 6.573, "beta": 113.16}, "sites": [["Ca", "4e", 0, 0.3294, 0.25], ["Si", "4a", 0, 0, 0], ["Si", "4e", 0, 0.6859, 0.25], ["O", "4e", 0, 0.0612, 0.25], ["O", "8f", 0.0985, 0.2002, 0.604], ["O", "8f", 0.1968, 0.4335, 0.9166]], "relaxed_in": "vdW-DF-cx", "starting_structure": "a guess that was made from an entry of the Crystallography Open Database, and that a learned potential may have relaxed", "before_relaxation": {"space_group": "C2/c", "cell": {"a": 6.407, "b": 8.484, "c": 6.623, "beta": 113.15}, "sites": [["Ca", "4e", 0, 0.3291, 0.25], ["Si", "4a", 0, 0, 0], ["Si", "4e", 0, 0.686, 0.25], ["O", "4e", 0, 0.0596, 0.25], ["O", "8f", 0.0958, 0.2003, 0.6029], ["O", "8f", 0.1967, 0.4331, 0.9132]]}}, "values": {"volume_Å3_per_atom": 10.1, "density_g_per_cm3": 3.62, "formation_energy_eV_per_atom": -3.005, "band_gap_eV": 5.07, "least_direct_gap_eV": 5.25, "magnetic_order": "none"}, "notes_on_the_results": {"notes": ["Relaxed CaSi₂O₅: space group C2/c, 16 atoms in the primitive cell, 10.10 Å³ per atom, 3.62 g/cm³", "Neighbours: Ca has 9 O (7 at 2.26 to 2.42 and 2 at 3.05 Å) and 1 Si at 3.00 Å [2 more O at 3.39 Å]. Si1 has 6 O (2 at 1.72, 2 at 1.83 and 2 at 1.87 Å) [SiO₆ octahedron]. Si2 has 4 O at 1.64 Å [SiO₄ tetrahedron, angles 104 to 112°]. O1 has 2 Si at 1.72 Å (145° apart) and 1 Ca at 2.26 Å. O2 has 2 Si at 1.64 and 1.83 Å (127° apart) and 2 Ca at 2.36 and 2.42 Å. O3 has 2 Si at 1.64 and 1.87 Å (144° apart) and 2 Ca at 2.38 and 3.05 Å. The shortest Si–Si distance is 3.11 Å and Ca–Ca 3.80 Å.", "Formation energy: −3.005 eV per atom, from fcc Ca (space group Fm-3m), Si (space group Fd-3m) and O₂ molecules.", "Magnetism: no moments survive from a start with parallel spins.", "Band gap (vdW-DF-cx): 5.07 eV, indirect, from a point near k = (0.41, 0.03, −0.21) to Γ. The least direct gap is 5.25 eV, at Γ. Here k is in the reciprocal axes of the conventional cell."]}, "run_times": {"this_calculation": ["The learned potential PET-MAD, first guess at the structure, which DFT may not use (16 atoms): 13 s on 4 vCPUs (AMD EPYC).", "VASP, vdW-DF-cx single point, 2 runs (16 atoms): 26 s (30 k-points, spin-polarised, light settings) and 68 s (144 k-points) on 32 vCPUs.", "The learned potential PET-OMat, finite-difference Hessian to precondition DFT's relaxation (16 atoms): 12 s on 4 vCPUs (AMD EPYC).", "VASP, vdW-DF-cx relaxation (16 atoms, 30 k-points, 3 steps): 55 s on 32 vCPUs (AMD EPYC).", "VASP, vdW-DF-cx single point with band energies (16 atoms, 63 k-points, bands at 158 k-points): 98 s on 32 vCPUs (Intel Xeon).", "Together these used 2.2 vCPU-hours."]}}